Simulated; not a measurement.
{"formula": "CeZnN2", "space_group": "R-3m", "property": "electric field gradients and quadrupole couplings", "method": {"name": "r²SCAN", "program": "dft", "known_error": "In our tests on 74 crystals, 83 quadrupole couplings of various elements lay typically 10% from the measured ones, and within 25% four times in five, though small ones can be far off."}, "notes": ["The gradients are for atoms at rest. Vzz is the tensor's principal value of largest size. A coupling is the size of eQVzz/h, for the isotope's tabulated quadrupole moment Q (Stone, IAEA, INDC(NDS)-0833, 2021).", "Spin–orbit coupling is left out, which can move the gradients at and beside Ce. In our tests it moved some heavy elements' by next to nothing, and Bi's in Bi₂Se₃ by over half.", "The remaining notes are on the crystal's structure and ground state.", "The gap in r²SCAN is typically 20 to 30% too narrow, by our tests."], "values": {"sites": {"Ce": {"Vzz_1e21_V_per_m2": 26.9, "asymmetry": 0.0}, "Zn": {"Vzz_1e21_V_per_m2": -21.1, "asymmetry": 0.0, "isotope": "67Zn", "quadrupole_coupling_size_MHz": 62.2, "highest_NQR_line_MHz": 18.6}, "N": {"Vzz_1e21_V_per_m2": 2.63, "asymmetry": 0.0, "Vzz_axis": "along c (towards a neighbouring Zn)", "isotope": "14N", "quadrupole_coupling_size_MHz": 1.3, "highest_NQR_line_MHz": 0.975}}}, "structure": {"cell": {"a": 3.698, "c": 17.193}, "sites": [["Ce", "3a", 0, 0, 0], ["Zn", "3b", 0, 0, 0.5], ["N", "6c", 0, 0, 0.395]], "relaxed_in": "r²SCAN", "starting_structure": "a calculated one from the Alexandria database"}, "ground_state": {"method": "r²SCAN", "program": "dft", "energy_above_hull_meV_per_atom": 62, "magnetic_order": "none"}, "notes_on_the_results": {"notes": ["By Löwdin's projections, N's p orbital along the axis of Vzz holds 1.39 electrons, and the two across it 1.45 each on average. These counts move charge from anions to cations, so they compare only between sites with like neighbours, and to about 0.03 electron. In our tests an imbalance of under 0.2 electron followed the gradient poorly.", "The remaining notes are on the crystal's structure and ground state.", "The crystal lies 62 meV per atom above another structure of this formula, one from our own calculations in space group P2_1/c."]}, "run_times": {"this_property": ["r²SCAN single point with electric field gradients (4 atoms, 675 k-points): 10 s on 4 vCPUs (Intel Xeon).", "r²SCAN single point (4 atoms, 675 k-points): 11 s on 4 vCPUs (Intel Xeon).", "Together these used 84 vCPU-seconds."]}}